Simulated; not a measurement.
{"fragment": "IrCl(CO)3", "formula": "IrC3O3Cl", "covered_by": "I*, 12 in the cell, or 7.6 a nm²", "face": "IrSi(011)", "about": "Part of a network of reactions for the thermal atomic layer deposition of IrSi on itself. The slab was cut from the crystal at rev-vdW-DF2's lattice (a = 5.556, b = 3.295, c = 6.265 Å), and is 7.4 Å thick, with its lowest 50% of atoms held and Si outermost. In rev-vdW-DF2 it had the lowest surface energy, by only 1 to 3%, of 38 endings of 9 low-index faces that aren't polar, each in its smallest cell, at chemical potentials midway between those of the film's equilibria with its two neighbouring solids. In rev-vdW-DF2's tests of this slab with Cl, CO and an adatom, a finer k-mesh than the energies' moved an energy of adsorption by up to 0.03 eV (1.6%), and more held layers by 0.07 eV (4.1%), where the percentages are of those energies' mean size.", "method": "Plane-wave PAW DFT in our DFT code. rev-vdW-DF2 made the structures and vibrations, from starts that learned potentials proposed, and r²SCAN+rVV10, optB88-vdW and RPBE are single points on those structures. optB88-vdW is close kin to rev-vdW-DF2, so their agreement shows little. RPBE has no dispersion, so it binds large fragments too weakly, to the slab and to each other. A star marks what is adsorbed. Energies are electronic, with no zero-point energy unless they say so. PET-MAD ran with D3 dispersion. The slab is Ir48Si48, with its lowest 48 atoms held, in a cell of 1.57 nm² by 27.5 Å, with a dipole correction. Its k-mesh is 2×2 shifted for structures and 2×2 shifted for energies, which are extrapolated from a Gaussian smearing of 0.2 eV. Each energy had a search for lower electronic states. rev-vdW-DF2's also tested for a magnet, and the other methods have spin only where it found one. In a bond or a structure the slab's atoms are marked (s) and the layer's (l), and z is from the slab's highest atom under the layer alone. Atoms count as bonded within 1.22 times the sum of their covalent radii plus 0.1 Å, and hollows of different stacking aren't told apart. Wavenumbers are with the slab held still, so by the reduced mass the stretch of a bond to one of its atoms is too low, by up to about half where that atom is much the lighter. The layer is held still too, so the stretch of a heavy atom's bond to one of its light atoms can be several times too low. The layer's copies are spectators, and whatever the equation names is added to them. Every structure has that same count, which stay whole on the slab but are arranged anew, and its energy is taken against the layer alone, as its own search arranged it, which needn't be the lowest way. What is added can squeeze the spectators into the rest of a small cell, which can cost more than on a wide face at this coverage. Only a metal atom that is added, bare or in a complex, may bond to spectators, and not if one of its ligands is their like. Any other bond to one counts as another species, and so as another step. Whether such a layer would form, or last at a process's temperature, isn't tested here.", "the_layer_alone_in_rev-vdW-DF2": {"copies_by_their_bonds": {"I to 2 Ir and 1 Si": 8, "I to 1 Si": 4}}, "known_errors": ["Against 9 binding energies of H, O and small molecules on Ru, Rh and Ir, derived from measurements, the mean absolute error was 0.33 eV (29% of the mean size) in rev-vdW-DF2, 0.49 (43%) in r²SCAN+rVV10, 0.33 (29%) in optB88-vdW and 0.29 (25%) in RPBE. In rev-vdW-DF2, all of them were too strong. RPBE's error is mostly that of NH₃ and two alkanes, which it binds too weakly or not at all. In rev-vdW-DF2, 7 differences between them of over 0.2 eV (0.61 on average) were 25% off, and 100% had the right sign. So rev-vdW-DF2 missed our pass mark (0.2 eV and 25%, with differences under 50% off and 85% right in sign). Trends between faces are barely tested. No measured case had a halogen, a precursor or a large ligand, or was on Mo or a compound.", "In all 26 whole reactions that were checked against tabulated enthalpies (of metal halides, carbonyls and RuO₄), all four methods put the way from the gaseous precursor to the film too far uphill, by a mean 1.6 to 1.9 eV a molecule (47% to 57% of the mean size). Their spread doesn't show this error, and how it's shared among the steps is unknown.", "That check is of clean faces. Among spectators only two values were checked, water's binding among O on Ru and CO's barrier to burning among O on Rh (with 0.44 of a layer, against the measured 0.5), and the mean absolute error was 0.18 eV (20% of the mean size) in rev-vdW-DF2, 0.33 (37%) in r²SCAN+rVV10, 0.18 (21%) in optB88-vdW and 0.27 (30%) in RPBE. These are too few for a pass.", "A lower arrangement may exist. A fragment that is no step's reactant has seldom had such a start.", "Of 161 random states and tops on covered faces, a search twice as long from another seed found one lower by over 0.1 eV for 29 (18%), by 1.12 eV at most, and only a higher one for 25. It found one for 1 of the 2 that had none.", "In 14 random cases with no spin in the narrower cells, VASP's r²SCAN+rVV10 gave the saddles' heights over their two ends within 0.008 eV of this program's on average (1.0% of their mean size), and 0.04 eV at worst."], "search": "The learned potential PET-MAD relaxed 56 starts, and then 32 changes to the lowest. The starts brought the free molecule down onto the layer or into a hole in it, or took its poses from the clean face, so a lower form may lie behind a barrier. Some were set aside, as two spectators came within bonding distance (19 starts); it broke up (3 starts). Another learned potential relaxed the lowest again. DFT relaxed 5 of the proposed structures.", "reaction": "IrCl(CO)3(g) → IrCl(CO)3*", "its_energy_eV": {"covered": {"rev-vdW-DF2": -0.58, "r²SCAN+rVV10": -0.71, "optB88-vdW": -0.75, "RPBE": 0.3, "range": "1.05 eV, 179% of their mean size (0.17 eV without RPBE)", "signs": "differ, but only by RPBE's"}, "clean": {"rev-vdW-DF2": -2.97, "r²SCAN+rVV10": -3.44, "optB88-vdW": -2.88, "RPBE": -1.57}}, "rise_from_the_clean_face_eV": {"rev-vdW-DF2": 2.38, "r²SCAN+rVV10": 2.73, "optB88-vdW": 2.13, "RPBE": 1.88, "range": "0.85 eV, 37% of their mean size (0.60 eV without RPBE)", "signs": "agree"}, "entrance": {"about": "A rough estimate of what it costs to get through the layer. PET-MAD pressed the molecule through the layer onto the slab and lifted it off in several ways, and DFT relaxed only the highest point of the lowest one or two, with the height of its centre held and springs that keep its bonds from stretching far, which can raise it. A point whose layer then moved by over 0.8 Å is passed over, so the easiest way in may be lower. It lay 3.0 Å from the slab. That is no saddle, it includes any rearranging of the layer, and the factor has no entropy. The layer moved by up to 0.4 Å in that relaxation, so a point further in may lie higher.", "above_the_free_molecule_eV": {"rev-vdW-DF2": 1.67, "r²SCAN+rVV10": 1.6, "optB88-vdW": 1.69, "RPBE": 3.43, "range": "1.83 eV, 87% of their mean size (0.09 eV without RPBE)", "signs": "agree"}, "°C": [200, 300, 400], "log10_Boltzmann_factor": {"rev-vdW-DF2": [-17.8, -14.7, -12.5], "r²SCAN+rVV10": [-17.0, -14.0, -12.0], "optB88-vdW": [-18.0, -14.9, -12.7], "RPBE": [-36.5, -30.1, -25.7], "range": [19.5, 16.1, 13.7], "range_without_RPBE": [1.0, 0.9, 0.7]}}, "in_rev-vdW-DF2": {"bonded": "it lies clear of the slab", "bonded_on_the_clean_face": "Ir to 2 Ir and 1 Si; C to 1 Ir; Cl to 1 Si", "bonds_to_the_slab_Å": "none, and the nearest contact is 5.50 Å", "own_bonds_Å": {"Ir1–C2": 1.93, "C2–O3": 1.15, "Ir1–C4": 1.86, "C4–O5": 1.15, "Ir1–C6": 1.94, "C6–O7": 1.14, "Ir1–Cl8": 2.35}, "bader_charge_e": -0.07, "bader_charges_e": {"Ir1": 0.68, "C2": 1.01, "O3": -1.08, "C4": 0.97, "O5": -1.1, "C6": 1.02, "O7": -1.08, "Cl8": -0.49}, "work_function_eV": {"the_layer_alone": 4.92, "with_it": 4.98}, "wavenumbers_cm-1": "11 17 24 31 46 59 70 85 94 104 106 325 355 385 403 466 491 510 529 566 572 2014 2030 2105", "to_the_nearest_spectators_Å": ["Ir1–I(l) 3.44", "C6–I(l) 3.54", "Cl8–I(l) 3.57"], "structure_Å": "Ir1 0.00 0.00 4.84; C2 1.48 -1.20 5.09; O3 2.34 -1.91 5.38; C4 -1.19 -1.43 4.90; O5 -1.92 -2.32 4.95; C6 -1.37 1.33 5.15; O7 -2.11 2.14 5.47; Cl8 1.46 1.84 4.77; I(l) 0.28 -0.46 1.43; I(l) -3.53 0.29 2.55; I(l) 1.56 2.91 1.37"}, "notes": ["IrCl(CO)3* is bound differently on the clean face (Ir to 2 Ir and 1 Si; C to 1 Ir; Cl to 1 Si), so the two faces' values are of unlike states."], "doubts": ["Some of these results are doubtful; see the notes after them."], "notes_on_the_results": {"doubts": ["In rev-vdW-DF2 3 of 5 starts of IrCl(CO)3* on the clean face didn't stay as they were. The lowest of those became IrCl(CO)2* + CO*, 0.33 eV below the given state, which may be short-lived.", "On PET-MAD 38 of 112 starts of IrCl(CO)3* on the clean face broke up, so it may split as it lands. Its state is only the lowest that stayed whole."]}, "run_times": ["a search for a fragment's layers with the learned potential PET-MAD (116 atoms): 2,342 s on 16 vCPUs (AMD EPYC).", "anneals by molecular dynamics, and relaxations with a learned potential, and not DFT (108 atoms): 146 s on one shared H100.", "relaxations with a learned potential, and not DFT, 2 runs (108 to 116 atoms): 1 to 2 s each on one shared H100.", "rev-vdW-DF2 relaxation of a slab in our DFT code, 7 runs (108 to 116 atoms): 189 to 616 s each on 16 vCPUs (AMD EPYC, Intel Xeon).", "rev-vdW-DF2 single point on a slab in our DFT code, with a search for lower electronic states, 7 runs (108 to 116 atoms): 35 to 1,147 s each on 16 vCPUs (AMD EPYC, Intel Xeon).", "a search for a fragment's poses with the learned potential PET-MAD (104 atoms): 1,069 s on 16 vCPUs (AMD EPYC).", "a search for a fragment's poses among spectators with the learned potential PET-MAD (116 atoms): 1,539 s on 16 vCPUs (Intel Xeon).", "r²SCAN+rVV10 single point on a slab in our DFT code, with a search for lower electronic states, 4 runs (108 to 116 atoms): 254 to 604 s each on 16 vCPUs (Intel Xeon).", "optB88-vdW single point on a slab in our DFT code, with a search for lower electronic states, 4 runs (108 to 116 atoms): 51 to 169 s each on 16 vCPUs (AMD EPYC, Intel Xeon).", "RPBE single point on a slab in our DFT code, with a search for lower electronic states, 4 runs (108 to 116 atoms): 31 to 115 s each on 16 vCPUs (AMD EPYC, Intel Xeon).", "rev-vdW-DF2 force constants of an adsorbate by finite differences in our DFT code, 2 runs (116 atoms): 582 to 700 s each on 16 vCPUs (AMD EPYC).", "rev-vdW-DF2 relaxation with a molecule's height held in our DFT code, with the learned potential PET-MAD choosing the steps (116 atoms): 408 s on 16 vCPUs (Intel Xeon)."]}